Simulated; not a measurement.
{"formula": "LuF3", "space_group": "P-3m1", "property": "Bader charges", "method": {"name": "r²SCAN, with Bader's analysis of the density", "program": "our DFT code", "known_error": "In our tests on over 100 crystals, our DFT code's and VASP's mean charges of an element differed by 0.01 e in the median, and by about 0.3 e at most, in perchlorates, where our DFT code's match a calculation with all the electrons."}, "notes": ["A Bader charge is not an oxidation state: in a salt it's usually smaller, and in an alloy it also counts how the atoms share the space.", "Our own script averages the atoms' charges, and gives any maximum of the density on a bond between two like atoms of a non-metal or metalloid to those atoms.", "The remaining notes are on the crystal's structure and ground state.", "r²SCAN puts Lu's filled 4f levels above fluorine's 2p band, so a fluoride's gap can be too narrow in r²SCAN. In our tests two Lu fluorides' gaps lay 1.2 to 1.3 eV under those with Y in place of Lu, against 0.2 to 0.3 in HSE06.", "The gap of a halide in r²SCAN is typically 25 to 35% too narrow, by our tests."], "caution": "The crystal's structure or ground state is in some doubt; see the notes after the results.", "values": {"mean_charges_e": {"Lu": 2.4, "F": -0.8}, "mean_basin_volumes_Å3": {"Lu": 11.4, "F": 14.6}}, "structure": {"cell": {"a": 3.866, "c": 4.268}, "sites": [["Lu", "1a", 0, 0, 0], ["F", "1b", 0, 0, 0.5], ["F", "2d", "1/3", "2/3", 0.1095]], "relaxed_in": "r²SCAN", "starting_structure": "a calculated one from the Materials Project"}, "ground_state": {"method": "r²SCAN", "program": "our DFT code", "energy_above_hull_meV_per_atom": 65, "magnetic_order": "none"}, "notes_on_the_results": {"notes": ["The remaining notes are on the crystal's structure and ground state.", "The crystal lies 65 meV per atom above another structure of this formula, one built by analogy with a form of ErF₃, in space group Pnma."]}, "run_times": {"this_property": ["Our DFT code, r²SCAN single point with Bader charges (4 atoms, 900 k-points): 9 s on 4 vCPUs (Intel Xeon)."]}}